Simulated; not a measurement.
{"formula": "C10H10Cl4OTi2", "space_group": "P2_1/c", "property": "band gap", "method": {"name": "HSE06, without phonons or spin–orbit coupling, but for the values that name the coupling", "program": "dft", "known_error": ""}, "notes": ["Coordinates of k are in the reciprocal axes of the conventional cell."], "values": {"band_gap_eV": 3.39, "gap_type": "direct", "valence_top_at": "zone-boundary point k = (0, 0.5, 0.5)", "conduction_bottom_at": "zone-boundary point k = (0, 0.5, 0.5)", "least_direct_gap_eV": 3.39, "band_gap_with_spin_orbit_eV": 3.39}, "structure": {"cell": {"a": 7.486, "b": 9.862, "c": 11.915, "beta": 126.6}, "sites": [["Ti", "4e", 0.1708, 0.138, 0.112], ["H", "4e", 0.0226, 0.174, 0.3738], ["H", "4e", 0.2264, 0.1245, 0.7968], ["H", "4e", 0.1732, 0.7491, 0.8548], ["H", "4e", 0.2991, 0.721, 0.6154], ["H", "4e", 0.3434, 0.0776, 0.6264], ["C", "4e", 0.0196, 0.1752, 0.4633], ["C", "4e", 0.0811, 0.7146, 0.8927], ["C", "4e", 0.1286, 0.148, 0.6866], ["C", "4e", 0.1495, 0.7292, 0.0309], ["C", "4e", 0.1907, 0.1238, 0.5978], ["O", "2a", 0, 0, 0], ["Cl", "4e", 0.3075, 0.0598, 0.3266], ["Cl", "4e", 0.4644, 0.3766, 0.6045]], "relaxed_in": "r²SCAN+rVV10", "starting_structure": "a measured one from the Crystallography Open Database"}, "ground_state": {"method": "r²SCAN+rVV10", "program": "dft", "energy_above_hull_meV_per_atom": 128, "band_gap_eV": 2.45, "magnetic_order": "none"}, "notes_on_the_results": {"notes": ["The conduction bands are as low at the zone-boundary point k = (0, 0.5, 0), to within 0.01 eV.", "Spin–orbit coupling doesn't change the gap in r²SCAN on this structure, and so is taken not to change HSE06's.", "The remaining notes are on the crystal's structure and ground state.", "Its volume ends 5% smaller than in the measured structure from which it began. The calculation leaves out thermal and zero-point expansion."]}, "run_times": {"this_property": ["HSE06 single point with band energies (54 atoms, 16 k-points, bands at 4 k-points): 41 s on 32 vCPUs (Intel Xeon).", "r²SCAN single point, 2 runs (54 atoms): 7 s (16 k-points) and 18 s (60 k-points) on 16 vCPUs.", "r²SCAN single point with band energies, 2 runs (54 atoms, 16 k-points): 10 s (bands at 30 k-points) and 17 s (bands at 61 k-points) on 16 vCPUs (AMD EPYC).", "r²SCAN+SOC single point with band energies (54 atoms, 16 k-points, with a search for the band edges over many further k-points): 34 s on 16 vCPUs (Intel Xeon).", "Together these used 45 vCPU-minutes.", "Of these, the runs added for a study of the band edges with spin–orbit coupling (methods run: r²SCAN, r²SCAN+SOC) used 23 vCPU-minutes.", "A calculation may also rest on runs that weren't added for it."]}}